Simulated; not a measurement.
{"formula": "KUTaS6", "space_group": "P312", "property": "spin–orbit splittings at the band edges", "method": {"name": "r²SCAN with spin–orbit coupling", "program": "dft", "known_error": "In our tests on 11 semiconductors with no atom heavier than tellurium, r²SCAN's split-off energies were typically 5% under the measured ones (in Carrier and Wei, arXiv:cond-mat/0403409), while its gaps are usually too narrow, and its spin splittings have had only one test against measurement (Sakano et al., arXiv:1205.3005)."}, "notes": ["The bands, and so the gap, were made self-consistent with spin–orbit coupling, with no atom moved.", "Coordinates of k are in the reciprocal axes of the conventional cell.", "The remaining notes are on the crystal's structure and ground state.", "The gap in r²SCAN+rVV10 is typically 20 to 30% too narrow, by our tests.", "With spin–orbit coupling a gap in r²SCAN+rVV10 is usually too narrow, so it needn't be nearer the real one than the gap without."], "caution": "Some of these results are doubtful; see the notes after them.", "structure": {"cell": {"a": 6.481, "c": 6.747}, "sites": [["K", "1a", 0, 0, 0], ["U", "1d", "1/3", "2/3", 0.5], ["Ta", "1f", "2/3", "1/3", 0.5], ["S", "6l", 0.3883, 0.012, 0.2847]], "relaxed_in": "r²SCAN+rVV10", "starting_structure": "a calculated one from the Alexandria database"}, "values": {"r²SCAN_gap_without_the_coupling_eV": 1.16, "r²SCAN_gap_with_the_coupling_eV": 0.9, "valence_top_at": "K", "conduction_bottom_at": "near k = (0, 0, 0.17)", "valence_spin_splitting_meV": 130, "conduction_spin_splitting_meV": 22, "conduction_spin_splitting_coefficient_α_eV_Å": 0.08}, "ground_state": {"method": "r²SCAN+rVV10", "program": "dft", "energy_above_hull_meV_per_atom": 92, "magnetic_order": "none"}, "notes_on_the_results": {"notes": ["r²SCAN's gap with the coupling, 0.90 eV, is well under HSE06's with spin–orbit coupling, 1.52, which can make the spin splittings many times too large.", "Without the coupling, neither edge is a threefold level that lies clear of the other bands, so no split-off energy is given.", "Spins at the valence edge: the band's two branches lie 127 meV apart, with their spins along [0 0 1]. The edge is a valley away from the k-points at which time reversal makes them meet, so it has no linear coefficient. Of such points the band comes nearest to the edge at Γ, 147 meV lower, near which its branches part by 2αk, with α of 0.38 eV Å across [0 0 1] and next to nothing along it.", "Spins at the conduction edge: the band's two branches lie 22 meV apart. The edge lies 0.155 Å⁻¹ from Γ, where time reversal makes them meet, and 7.0 meV lower than the band there. Near Γ they part by 2αk, with a linear coefficient α of 0.08 eV Å along [0 0 1] and next to nothing across it. The spins keep mostly to one axis, along [0 0 1]. Their component along it makes up 93% of their squared length, with each direction of k weighted by its splitting squared. But the spin–orbit field that splits the branches keeps less to one axis than the spins do, since they follow it more fully along some axes than along others. The field's share, which is the largest α² over the sum of α² along α's three principal axes, is 87%, and counts as the overall share. Rashba's pattern makes up 0% of the spins' squared length, with the same weights."]}, "run_times": {"this_property": ["r²SCAN single point, 2 runs (9 atoms): 11 s (4×4×4 k-mesh) and 22 s (192 k-points) on 4 vCPUs (Intel Xeon).", "r²SCAN single point with band energies, 3 runs (9 atoms, 4×4×4 k-mesh): from 21 s (bands at 27 k-points) to 36 s (bands at 55 k-points) on 4 vCPUs (Intel Xeon), summing to 78 s.", "r²SCAN+SOC single point with band energies (9 atoms, 4×4×4 k-mesh, with a search for the band edges over many further k-points): 32 s on 16 vCPUs (Intel Xeon).", "Together these used 16 vCPU-minutes."]}}